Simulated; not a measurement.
{"material": "amorphous SiO₂/largely crystalline HfO₂ with an oxide layer of 50% Sc and 50% W", "family": "dipole layers between amorphous silica and largely crystalline hafnia", "design": {"dopant": "W", "codopant": "Sc", "share": 50}, "added_cations_1e14_per_cm2": {"Sc": 3.63, "W": 3.63}, "method": "Learned potentials made this structure. NEP89 quenched the two films, and PET-MAD relaxed them, and then, with every mass set to 25 u, melted the middle of the stack at 5000 K, held it at 3200 K for 4.5 ps, cooled it to 1400 K in 9 ps and then to 100 K, and relaxed it. r²SCAN at 500 eV (PAW, Γ point, dipole correction) then relaxed it for up to 12 steps, towards 0.12 eV/Å. Atoms tagged 0 stayed where the potentials put them, and those tagged 2 moved as one body. The undoped stacks' and crystalline oxides' values were calculated beforehand in the DFT code, with the same PAW files. A threshold shift is the vacuum step of a blank, which is the same stack with a layer of HfO₂, less this stack's.", "check_against_measurements": "This method missed its check: for six elements, differences between mean shifts were 0.32 V off, where 0.25 was allowed and predicting no change gives 0.44. That supports a large change's direction, and not its size. The other quantities are unchecked. Measured with Sc alone, in other stacks: −0.05 V for a whole film of its oxide, with fixed charge taken out (Adachi et al., ECS Transactions 11(4), 157, 2007). No measured shift was compared for W.", "limits": "There is no silicon channel, gate metal or fixed charge, and the layer was put at the interface by hand. The potentials have no explicit long-range electrostatics. PET-MAD's energies favour large dipoles more than r²SCAN's do, so it probably exaggerates differences between layers. The slab's free faces can set its gap. The melt's height is fixed by an assumed volume for each oxide, which the added thickness mostly repeats.", "note": "This is one small glass. Its step scatters from glass to glass by 0.6 to 1.2 V, depending on the layer, so only the mean of many is a prediction. A state's shares are as the DFT code divides it among the atoms, and another division would give other shares.", "zero_of_the_shifts": "The blank only adds HfO₂ to HfO₂, which should shift nothing, yet its vacuum step lies 0.26 ± 0.05 V from that of the stack with no layer, for an unknown cause. So the zero of these shifts is unsure by about that much, and those from the blank were mostly more negative than the measured ones. This layer's mean shift is negative from the blank and positive from the stack with no layer, so the calculation doesn't show which way it moves a threshold.", "threshold_shift_of_all_cells_V": {"mean": -0.121, "standard_error": 0.074, "cells": 128, "mean_from_the_stack_with_no_layer": 0.144}, "r2SCAN": {"vacuum_step_hafnia_less_silica_eV": -1.797, "slab_gap_eV": 3.223, "highest_filled_state_shares": {"O": 0.93, "Si": 0.0, "Hf": 0.03, "Sc": 0.04, "W": 0.01}, "lowest_empty_state_shares": {"O": 0.39, "Si": 0.0, "Hf": 0.08, "Sc": 0.01, "W": 0.53}, "threshold_shift_V": -0.589, "largest_force_left_eV_per_angstrom": 0.109, "dopants": {"Sc": {"effective_coordination_number": 4.15, "oxygen_bond_angstrom": 2.036, "share_of_its_oxygens_on_Si": 0.5, "share_of_its_oxygens_on_Hf": 0.25}, "W": {"effective_coordination_number": 4.31, "oxygen_bond_angstrom": 1.808, "share_of_its_oxygens_on_Si": 0.11, "share_of_its_oxygens_on_Hf": 0.5}}, "Si_O_Si_bridges": 42, "oxygens_on_one_Si": 12, "O_O_bonds": 0}, "structure_from_the_learned_potentials": {"cell_angstrom": [10.5, 10.5, 30.0], "elements": "O Si Si Si O O O Si O O O Si Si O Si O Si Si Si O Si O O Si O O O Si Si O O O O O Si O O Si O O Si O O O O Si O O Si O O O O Si O Si O O O Si Si O O Si O O O O O O O O Hf O O Hf O O O O Hf O O Hf Hf O Hf O O O Hf O Hf O O O O O Hf O Hf O O O Hf O O Hf O O Hf Hf O O Hf O O O O Hf Hf O O O O Hf O Hf O O Hf O O O Hf O O O Hf O Hf O O Hf Sc Sc O Sc O W O O O O O W O O Sc O O O O O O O W O W O", "tags": "11100011111001000110111001011001110001011000001100101011000001110010000121212211121221122211111221212111221211112122221122111122221211222222112111111111111111111111111111", "positions_angstrom": [[3.488, 5.01, 12.346], [4.368, 3.958, 11.512], [6.367, 7.436, 9.282], [1.159, 3.825, 6.09], [6.919, 7.622, 6.106], [6.469, 1.469, 6.328], [10.225, 4.169, 10.027], [0.64, 3.07, 13.532], [1.803, 5.323, 17.441], [10.174, 2.769, 14.845], [3.042, 8.19, 11.038], [8.874, 3.632, 6.416], [10.361, 4.846, 8.591], [2.434, 6.937, 13.57], [3.841, 4.795, 5.894], [1.033, 4.197, 7.677], [7.846, 0.888, 7.005], [8.318, 0.982, 10.079], [4.012, 9.3, 10.227], [4.77, 3.497, 5.495], [9.197, 3.6, 11.146], [9.916, 0.875, 10.133], [3.629, 5.018, 15.058], [8.081, 8.376, 6.99], [1.217, 0.791, 8.327], [10.129, 2.992, 12.295], [1.856, 8.238, 7.508], [3.126, 8.138, 12.679], [0.587, 10.464, 9.552], [8.982, 2.022, 6.709], [10.392, 9.069, 8.96], [4.312, 2.538, 12.322], [6.959, 6.519, 10.461], [4.74, 8.192, 12.914], [2.26, 1.358, 7.224], [3.602, 4.779, 7.493], [3.718, 9.927, 8.718], [6.047, 7.699, 13.775], [2.317, 4.683, 5.302], [8.121, 2.552, 10.54], [5.448, 2.224, 13.517], [7.567, 8.204, 8.549], [1.594, 2.268, 6.076], [10.159, 4.002, 5.464], [4.715, 6.122, 5.573], [6.066, 3.047, 6.378], [6.55, 6.226, 13.141], [7.678, 10.338, 10.958], [0.318, 7.854, 7.984], [0.245, 6.421, 8.757], [1.69, 10.428, 10.724], [8.157, 9.908, 6.449], [1.731, 1.924, 13.396], [4.162, 3.597, 8.436], [6.656, 1.382, 12.989], [6.98, 5.528, 11.72], [7.372, 3.883, 5.854], [3.384, 2.216, 8.037], [7.768, 0.681, 8.59], [3.17, 9.232, 7.341], [5.41, 7.195, 6.582], [3.878, 3.857, 9.991], [8.424, 4.857, 11.825], [2.719, 5.318, 13.754], [5.585, 6.609, 8.098], [2.811, 0.039, 6.448], [4.378, 10.448, 11.321], [9.612, 7.793, 6.863], [8.996, 4.578, 7.738], [4.389, 8.449, 6.65], [5.712, 3.369, 7.95], [5.911, 4.361, 11.476], [4.207, 10.475, 24.269], [8.235, 8.266, 16.775], [5.679, 10.476, 22.884], [3.262, 10.466, 20.621], [2.914, 8.732, 24.642], [8.199, 6.974, 22.69], [10.456, 7.267, 15.309], [9.539, 1.758, 20.83], [0.514, 1.765, 19.4], [8.203, 3.475, 22.691], [0.703, 8.741, 17.43], [4.207, 3.475, 24.272], [6.791, 5.228, 23.176], [4.454, 3.408, 18.883], [0.67, 5.091, 19.07], [5.674, 6.976, 22.882], [0.108, 1.725, 24.692], [0.108, 8.726, 24.695], [5.784, 1.67, 19.273], [9.646, 6.155, 17.987], [8.446, 3.519, 20.51], [7.048, 10.435, 19.096], [1.826, 5.17, 20.917], [2.954, 10.476, 22.684], [5.355, 8.724, 24.698], [4.355, 8.687, 20.982], [9.459, 3.475, 24.273], [4.58, 10.342, 19.08], [1.541, 5.23, 23.17], [4.391, 1.722, 20.78], [0.464, 1.508, 17.301], [5.54, 7.23, 15.213], [1.544, 1.727, 23.169], [0.423, 6.978, 22.88], [9.671, 8.35, 20.181], [6.794, 1.725, 23.178], [1.83, 1.703, 21.032], [7.055, 1.673, 20.984], [5.734, 8.692, 19.493], [8.336, 6.865, 20.586], [5.679, 3.476, 22.885], [7.036, 5.193, 21.024], [1.543, 8.728, 23.168], [0.428, 10.477, 22.879], [0.106, 5.227, 24.695], [5.352, 5.227, 24.698], [9.954, 10.455, 19.207], [3.214, 3.444, 20.57], [9.457, 6.976, 24.272], [8.205, 10.469, 22.692], [4.326, 5.214, 20.711], [1.793, 8.859, 20.989], [1.889, 10.44, 19.082], [8.387, 0.01, 20.554], [2.952, 3.478, 22.688], [9.462, 10.473, 24.271], [8.165, 5.228, 24.646], [8.168, 1.728, 24.647], [5.839, 5.267, 15.372], [2.912, 5.232, 24.641], [4.466, 7.093, 19.024], [2.886, 2.312, 16.339], [6.792, 8.726, 23.175], [2.947, 6.985, 22.686], [0.426, 3.478, 22.88], [2.915, 1.728, 24.641], [4.204, 6.977, 24.27], [5.356, 1.725, 24.698], [3.126, 6.968, 20.555], [7.132, 8.728, 21.05], [8.165, 8.725, 24.648], [5.731, 5.213, 19.236], [1.334, 8.774, 15.332], [6.323, 10.108, 12.225], [5.327, 1.241, 17.108], [3.267, 4.202, 17.155], [1.445, 7.156, 19.318], [3.938, 0.93, 16.071], [0.052, 10.245, 15.071], [1.306, 4.533, 13.773], [7.098, 8.849, 13.561], [2.384, 9.396, 13.416], [9.886, 3.432, 18.998], [9.077, 6.828, 16.414], [1.912, 3.323, 19.024], [9.576, 5.321, 20.585], [2.629, 0.623, 12.272], [4.484, 1.065, 14.327], [5.253, 5.062, 17.202], [6.981, 6.945, 19.101], [8.34, 1.142, 16.374], [3.045, 9.896, 16.198], [5.792, 3.475, 14.436], [6.986, 3.46, 19.095], [0.716, 8.938, 19.196], [7.861, 5.649, 15.731], [9.963, 1.254, 15.876], [5.412, 8.493, 10.028]]}, "structure_after_r2SCAN": {"cell_angstrom": [10.5, 10.5, 30.0], "elements": "O Si Si Si O O O Si O O O Si Si O Si O Si Si Si O Si O O Si O O O Si Si O O O O O Si O O Si O O Si O O O O Si O O Si O O O O Si O Si O O O Si Si O O Si O O O O O O O O Hf O O Hf O O O O Hf O O Hf Hf O Hf O O O Hf O Hf O O O O O Hf O Hf O O O Hf O O Hf O O Hf Hf O O Hf O O O O Hf Hf O O O O Hf O Hf O O Hf O O O Hf O O O Hf O Hf O O Hf Sc Sc O Sc O W O O O O O W O O Sc O O O O O O O W O W O", "tags": "11100011111001000110111001011001110001011000001100101011000001110010000121212211121221122211111221212111221211112122221122111122221211222222112111111111111111111111111111", "positions_angstrom": [[3.46, 4.946, 12.332], [4.338, 3.901, 11.488], [6.371, 7.424, 9.279], [1.159, 3.825, 6.09], [6.919, 7.622, 6.106], [6.469, 1.469, 6.328], [10.213, 4.173, 10.028], [0.581, 2.991, 13.535], [1.709, 5.126, 17.413], [10.075, 2.677, 14.809], [3.027, 8.135, 10.993], [8.874, 3.632, 6.416], [10.361, 4.846, 8.591], [2.353, 6.866, 13.515], [3.841, 4.795, 5.894], [1.033, 4.197, 7.677], [7.846, 0.888, 7.005], [8.324, 0.967, 10.075], [3.992, 9.27, 10.214], [4.77, 3.497, 5.495], [9.185, 3.584, 11.133], [9.923, 0.878, 10.129], [3.561, 4.948, 15.017], [8.081, 8.376, 6.99], [1.217, 0.791, 8.327], [10.123, 2.951, 12.26], [1.856, 8.238, 7.508], [3.054, 8.075, 12.636], [0.584, 10.46, 9.543], [8.982, 2.022, 6.709], [10.392, 9.069, 8.96], [4.241, 2.462, 12.256], [6.919, 6.464, 10.447], [4.653, 8.126, 12.943], [2.26, 1.358, 7.224], [3.602, 4.779, 7.493], [3.718, 9.927, 8.718], [5.972, 7.594, 13.761], [2.317, 4.683, 5.302], [8.11, 2.532, 10.537], [5.344, 2.087, 13.464], [7.567, 8.204, 8.549], [1.594, 2.268, 6.076], [10.159, 4.002, 5.464], [4.715, 6.122, 5.573], [6.066, 3.047, 6.378], [6.428, 6.12, 13.102], [7.701, 10.311, 10.951], [0.318, 7.854, 7.984], [0.245, 6.421, 8.757], [1.695, 10.39, 10.704], [8.157, 9.908, 6.449], [1.662, 1.833, 13.434], [4.162, 3.597, 8.436], [6.555, 1.237, 12.973], [6.933, 5.455, 11.693], [7.372, 3.883, 5.854], [3.384, 2.216, 8.037], [7.768, 0.681, 8.59], [3.17, 9.232, 7.341], [5.41, 7.195, 6.582], [3.828, 3.865, 9.977], [8.392, 4.822, 11.827], [2.656, 5.253, 13.716], [5.585, 6.609, 8.098], [2.811, 0.039, 6.448], [4.355, 10.392, 11.329], [9.612, 7.793, 6.863], [8.996, 4.578, 7.738], [4.389, 8.449, 6.65], [5.712, 3.369, 7.95], [5.89, 4.263, 11.441], [4.028, 10.192, 24.158], [8.128, 8.055, 16.661], [5.5, 10.193, 22.773], [3.076, 10.205, 20.511], [2.735, 8.449, 24.53], [8.02, 6.691, 22.579], [10.353, 7.084, 15.159], [9.344, 1.479, 20.712], [0.316, 1.5, 19.29], [8.024, 3.192, 22.58], [0.53, 8.49, 17.326], [4.028, 3.192, 24.161], [6.612, 4.945, 23.065], [4.265, 3.194, 18.776], [0.488, 4.819, 18.962], [5.495, 6.693, 22.771], [-0.071, 1.442, 24.581], [-0.072, 8.444, 24.584], [5.6, 1.404, 19.172], [9.528, 5.918, 17.857], [8.265, 3.242, 20.397], [6.868, 10.171, 18.976], [1.634, 4.895, 20.81], [2.775, 10.193, 22.573], [5.176, 8.441, 24.586], [4.164, 8.406, 20.861], [9.28, 3.192, 24.162], [4.398, 10.074, 18.979], [1.362, 4.947, 23.059], [4.199, 1.468, 20.655], [0.261, 1.248, 17.194], [5.504, 7.112, 15.208], [1.365, 1.444, 23.058], [0.244, 6.696, 22.768], [9.47, 8.11, 20.104], [6.615, 1.442, 23.066], [1.643, 1.417, 20.923], [6.863, 1.387, 20.878], [5.537, 8.411, 19.373], [8.158, 6.606, 20.48], [5.5, 3.193, 22.774], [6.856, 4.92, 20.918], [1.364, 8.445, 23.057], [0.249, 10.194, 22.768], [-0.073, 4.944, 24.584], [5.173, 4.944, 24.587], [9.764, 10.182, 19.084], [3.015, 3.183, 20.454], [9.278, 6.693, 24.161], [8.026, 10.186, 22.581], [4.138, 4.952, 20.638], [1.605, 8.608, 20.88], [1.707, 10.166, 18.968], [8.2, -0.282, 20.432], [2.773, 3.195, 22.577], [9.283, 10.19, 24.16], [7.986, 4.945, 24.535], [7.989, 1.445, 24.536], [5.773, 5.135, 15.304], [2.733, 4.949, 24.53], [4.272, 6.802, 18.916], [2.694, 2.187, 16.224], [6.614, 8.443, 23.064], [2.768, 6.702, 22.575], [0.248, 3.195, 22.769], [2.736, 1.446, 24.53], [4.025, 6.695, 24.159], [5.177, 1.442, 24.587], [2.941, 6.69, 20.447], [6.93, 8.454, 20.934], [7.986, 8.442, 24.537], [5.561, 4.945, 19.17], [1.16, 8.643, 15.186], [6.312, 9.974, 12.155], [5.102, 1.047, 17.012], [3.184, 4.057, 17.033], [1.227, 6.899, 19.254], [3.725, 0.795, 15.95], [-0.142, 10.095, 14.907], [1.255, 4.452, 13.767], [7.051, 8.708, 13.506], [2.285, 9.325, 13.343], [9.687, 3.166, 18.886], [8.997, 6.636, 16.29], [1.701, 3.043, 18.931], [9.384, 5.058, 20.461], [2.606, 0.586, 12.268], [4.319, 0.938, 14.217], [5.206, 4.837, 17.119], [6.811, 6.671, 18.991], [8.145, 1.016, 16.177], [2.808, 9.782, 16.085], [5.666, 3.334, 14.392], [6.803, 3.176, 18.999], [0.531, 8.679, 19.091], [7.806, 5.454, 15.581], [9.786, 1.1, 15.737], [5.423, 8.483, 10.05]]}, "run_times": ["melt and quench of 2 cells with the learned potential PET-MAD, 64 runs (170 atoms): 4,254 to 5,451 s each on 4 vCPUs (AMD EPYC).", "r²SCAN relaxation, 128 runs (170 atoms): 150 to 1,060 s each on 16 vCPUs (AMD EPYC, Intel Xeon).", "HSE06 single point, 4 runs (170 atoms): 448 to 1,343 s each on 16 vCPUs (AMD EPYC, Intel Xeon)."]}